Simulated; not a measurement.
{"formula": "Ga2Te5", "space_group": "I4/m", "property": "Seebeck coefficient against doping and temperature", "of": {"carriers": "electrons"}, "method": {"name": "Boltzmann equation at a constant relaxation time, on r²SCAN's bands with spin–orbit coupling and without rVV10", "program": "The DFT code and BoltzTraP2 26.3.1", "known_error": "In our only tests with gaps over 1 eV in r²SCAN, on three oxides and TiCoSb, whose gaps reach 2.2 eV, it fell short of all 14 measured coefficients, typically by a third."}, "notes": ["BoltzTraP2 interpolated the bands from 459 k-points that symmetry leaves distinct, and misses further points near the edges by about 2 meV.", "Each mass is that of one parabolic band with as many electrons and the same conductivity or Seebeck coefficient. Those are of the electrons alone, and count the undoped crystal's own among them.", "The values without an axis are for grains of all orientations side by side.", "While one sign of carrier conducts, the coefficient depends on how the relaxation time changes with energy, and not on its length. The second set of values has scattering in proportion to the density of states, which in doped crystals missed measurements by more, nearly always falling short, and sometimes had the wrong sign.", "Doping only moves the Fermi level in the static crystal's bands, which is crude at 10²¹ per cm³. Phonon drag and polarons are left out, and whether the crystal can be so doped or so heated isn't calculated.", "The remaining notes are on the crystal's structure and ground state.", "Without spin–orbit coupling, a narrow gap in r²SCAN+rVV10 of a compound of Sb, Te, Hg or Tl can be too wide as well as too narrow."], "caution": "Some of these results are doubtful; see the notes after them.", "values": {"net_doping_per_cm3": [1e+18, 1e+19, 1e+20, 1e+21], "seebeck_coefficient_microvolt_per_K": {"300 K": [-440, -251, -107, -49], "600 K": [-565, -370, -195, -88], "900 K": [-618, -451, -264, -120]}, "seebeck_coefficient_with_scattering_by_density_of_states_microvolt_per_K": {"300 K": [-359, -173, -47, 25], "600 K": [-468, -273, -101, 13], "900 K": [-533, -344, -157, -13]}, "seebeck_coefficient_by_axis_microvolt_per_K": {"a": {"300 K": [-434, -245, -102, -57], "600 K": [-562, -367, -195, -101], "900 K": [-604, -456, -271, -133]}, "c": {"300 K": [-448, -259, -112, -39], "600 K": [-570, -374, -195, -73], "900 K": [-635, -445, -256, -102]}}, "conductivity_over_relaxation_time_1e18_per_ohm_m_s": {"300 K": [0.12, 1.2, 11, 64], "600 K": [0.1, 1.0, 9.2, 57], "900 K": [0.081, 0.76, 7.1, 49]}, "conductivity_over_relaxation_time_by_axis_1e18_per_ohm_m_s": {"a": {"300 K": [0.11, 1.0, 8.6, 51], "600 K": [0.082, 0.81, 7.3, 47], "900 K": [0.066, 0.62, 5.8, 41]}, "c": {"300 K": [0.16, 1.6, 15, 90], "600 K": [0.14, 1.4, 13, 77], "900 K": [0.11, 1.1, 9.9, 64]}}, "undoped_seebeck_coefficient_microvolt_per_K": {"600 K": -345, "900 K": -216}, "undoped_seebeck_coefficient_with_scattering_by_density_of_states_microvolt_per_K": {"600 K": -853, "900 K": -532}, "undoped_seebeck_coefficient_by_axis_microvolt_per_K": {"a": {"600 K": -51, "900 K": -7}, "c": {"600 K": -918, "900 K": -638}}, "undoped_conductivity_over_relaxation_time_1e18_per_ohm_m_s": {"600 K": 0.00032, "900 K": 0.022}, "undoped_conductivity_over_relaxation_time_by_axis_1e18_per_ohm_m_s": {"a": {"600 K": 0.00032, "900 K": 0.022}, "c": {"600 K": 0.00033, "900 K": 0.021}}, "undoped_carriers_of_each_sign_per_cm3": {"600 K": 2100000000000000.0, "900 K": 1.8e+17}, "fermi_level_above_the_conduction_band_bottom_eV": {"300 K": [-0.06, 0.0, 0.1, 0.3], "600 K": [-0.2, -0.08, 0.06, 0.27], "900 K": [-0.37, -0.19, -0.01, 0.23]}, "conductivity_mass_in_electron_masses": {"300 K": [0.23, 0.23, 0.26, 0.44], "600 K": [0.28, 0.28, 0.31, 0.5], "900 K": [0.37, 0.37, 0.39, 0.58]}, "seebeck_mass_in_electron_masses": {"300 K": [0.66, 0.69, 0.84, 1.6], "600 K": [0.87, 0.89, 0.99, 1.6], "900 K": [1.1, 1.1, 1.2, 1.5]}, "highest_power_factor_over_relaxation_time_1e10_W_per_m_K2_s": {"300 K": 15, "600 K": 45, "900 K": 72}, "doping_at_that_power_factor_per_cm3": {"300 K": 1e+21, "600 K": 8e+20, "900 K": 6e+20}, "seebeck_coefficient_at_that_power_factor_microvolt_per_K": {"300 K": -49, "600 K": -97, "900 K": -144}, "with_a_coefficient_of_at_least_100_microvolt_per_K": {"highest_power_factor_over_relaxation_time_1e10_W_per_m_K2_s": {"300 K": 12, "600 K": 45}, "doping_at_that_power_factor_per_cm3": {"300 K": 1e+20, "600 K": 7e+20}, "seebeck_coefficient_at_that_power_factor_microvolt_per_K": {"300 K": -102, "600 K": -101}}, "gap_of_these_bands_eV": 1.14}, "structure": {"cell": {"a": 8.011, "c": 6.86}, "sites": [["Ga", "4d", 0, 0.5, 0.25], ["Te", "2a", 0, 0, 0], ["Te", "8h", 0.1851, 0.33, 0]], "relaxed_in": "r²SCAN+rVV10", "starting_structure": "a calculated one from the Materials Project"}, "ground_state": {"method": "r²SCAN+rVV10", "program": "dft", "energy_above_hull_meV_per_atom": 0, "magnetic_order": "none"}, "notes_on_the_results": {"notes": ["The undoped crystal's own electrons and holes change the coefficient by 10 μV/K or more up to 10¹⁸ per cm³ at 900 K, and the second set's often at heavier doping and lower temperature too. Those values hang on the gap, and on giving electrons and holes the same relaxation time. r²SCAN usually makes a gap too narrow. HSE06 gives these bands a gap of 1.44 eV.", "The bands have a gap of 1.14 eV, against a gap of 1.20 eV without spin–orbit coupling.", "Within 0.3 eV of their bottom, the conduction bands have minima at a point near k = (0.5, 0.5, 0.25) (4 valleys), at a point near k = (0, 0, 0.58) (2 valleys, 0.05 eV higher) and at the zone-boundary point k = (1, 0, 0) (one valley, 0.14 eV higher). Here k is in the reciprocal axes of the conventional cell. Valleys with a barrier of under 15 meV between them count as one.", "The undoped values hang on the gap, and the coefficient above all on the assumption that electrons and holes have the same relaxation time. At 600 K they hold only for a perfect crystal, since a real one's defects can outnumber so few carriers. At 600 K the coefficient can be tens of μV/K off, since the sums count no state over 18 kT from the Fermi level. At 300 K the gap is too wide for the sums to give them.", "The highest power factor is sought among the dopings of 10¹⁷ to 10²¹ per cm³ that give the coefficient the carriers' own sign, and leave the Fermi level within 0.5 eV of the gap. At 300 K it is still rising at one of those limits. At 300 and 600 K its coefficient is under 100 μV/K in size, so the carriers' own conduction of heat would leave a poor thermoelectric.", "The remaining notes are on the crystal's structure and ground state.", "Only estimates put some other structures of this formula higher, so one may still be lower. They rest on stored DFT results in the DFT code's r²SCAN, shifted by a fit to the scale of the DFT code's r²SCAN+rVV10. Only the shift depends on structures that a learned potential relaxed."]}, "run_times": {"this_property": ["r²SCAN single point, 2 runs (7 atoms): 5 s (45 k-points) and 14 s (192 k-points) on 4 vCPUs.", "r²SCAN single point with band energies, 2 runs (7 atoms, 45 k-points): 9 s (bands at 30 k-points) and 15 s (bands at 43 k-points) on 4 vCPUs (Intel Xeon).", "r²SCAN+SOC single point with band energies, 3 runs (7 atoms, 45 k-points): from 34 s (bands at 32 k-points) to 2.3 min (bands at 265 k-points) on 16 vCPUs, summing to 5.0 min.", "BoltzTraP2, band interpolation and Boltzmann transport (7 atoms, 8 bands, 459 irreducible k-points): 6 s on 4 vCPUs (AMD EPYC).", "BoltzTraP2, band interpolation and search for valleys (7 atoms, 8 bands, 459 irreducible k-points): 3 s on 4 vCPUs (AMD EPYC).", "Together these used 84 vCPU-minutes."]}}